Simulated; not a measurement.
{"series": "Added H atoms in amorphous In₂O₃", "what_changes": "the site", "about": "These values are gathered from the members' own records, and the series may have further members that aren't given here. A pair of members is compared in the methods that have both. The methods disagree on it if two put it in opposite orders, each by more than any stated margin, and it's otherwise too close to tell if one is within that margin. Signs are counted likewise. A percentage is null where the mean size is within the margin. Agreement between methods doesn't show that they're right.", "quantities": [{"quantity": "the level (+1/−1) from the conduction edge, in eV", "methods_and_checks": ["Plane-wave PAW DFT, in periodic amorphous cells of about 72 metal atoms that a learned potential quenched and r²SCAN relaxed. r²SCAN found the structures, and the hybrids are single points there. DD-PBE0 has 1/ε∞ of exact exchange, and HISS is a double range-separated hybrid. \"HSE06, relaxed\" is no single point, but has each structure converged again in HSE06. At each charge DFT relaxed starting structures about the site, and for a full shell that stayed there a learned potential proposed more. The lowest form at the site was taken, which needn't be the lowest in the cell. Where hops were searched, it then settled, step by step, into any lower minimum that it reaches with its electrons kept, either over less than 0.2 eV or, if that minimum is no hop away, by a way no higher than its lowest hop. Values are for the settled form unless they say otherwise. H was searched throughout one sphere, of radius 3.5 Å about an O, so its forms lie at different places. At +1 it's a hydroxyl. At −1 it was searched as H⁻ on metal, and separately as a hydroxyl beside two electrons that metals trap within 4.2 Å of the H, and a level takes the lower of those in each method unless it says otherwise. That second search mostly began by drawing two metals together as the O between them made way. It had no learned potential, hops or settling, so how fast its form arises is unknown, and charge 0 wasn't started from it. A formation energy has the Fermi level at the conduction edge, counts O from ½O₂ and H from ½H₂ at rest, and has Kumagai and Oba's correction for a charge's images. A level (q/q′) is the Fermi level at which those charges tie. Levels are counted from the same method's conduction edge in the perfect cell, with its atoms at rest, so a negative one is in the gap and a positive one in the band. A site that has no such form, as one that traps nothing, has no value. From each method's conduction edge, 29 levels lay on average 0.57 eV higher in r²SCAN than in the RPA with G₀W₀'s edge, and 0.40 higher in HSE06 (19 and 14% of G₀W₀'s gap). DD-PBE0's and HISS's differed from the RPA's by 2 and 5% of it (root mean squares), though their gaps are 17% wider. In a larger sample r²SCAN's offset from the RPA was about 60% greater in Ga₂O₃ than in In-rich films, and HSE06's 35% (from seven and eight levels), so both probably understate a fall in levels with Ga. Shallow forms may ionise in a larger cell, and are commonest in films with little Ga. We found no measured thermodynamic level or formation energy of this defect in an amorphous film, so those and their trends with composition are unchecked. r²SCAN and HSE06 make H a shallow donor in crystalline ZnO, In₂O₃ and β-Ga₂O₃, as H or muonium is observed to be, while DD-PBE0 and HISS put its (+1/−1) level 0.3 eV under β-Ga₂O₃'s conduction edge. In dense amorphous InGaZnO₄ each method makes the lowest H⁺ stabler than the lowest H⁻ up to the conduction edge, in all eight cells, and in HSE06 no neutral atom was stable at any of 58 sites, as measured carriers and muons imply. A hydroxyl beside two trapped electrons, which was searched after that check, is stabler than the cell's lowest H⁺ at the edge in one of them in DD-PBE0 and HISS, and in none in r²SCAN or HSE06. With no bar set, H⁻'s filled level there (at the 50 or so sites where it stood out from the valence band) was on average 27% shallower in HSE06 than a measured state that grows with H but may be OH's, and 3 to 6% deeper in HISS and DD-PBE0. Five of hydrogen's harmonic wavenumbers in crystalline ZnO and In₂O₃ were 5.3% from measured ones in r²SCAN (root mean square, with the stretches' anharmonicity taken out), which just misses our bar of 5%. HSE06's gap of amorphous InGaZnO₄ is 21% under measured ones, and DD-PBE0's and HISS's are 8 to 9% over."], "members": [{"member": "cell 1, site 115", "note": "Its trapped form is shallow in r²SCAN.", "r²SCAN": 1.14, "HSE06": 1.11, "DD-PBE0": 0.83, "HISS": 0.98}, {"member": "cell 1, site 159", "note": "Its trapped form is shallow in r²SCAN.", "r²SCAN": 1.08, "HSE06": 0.98, "DD-PBE0": 0.7, "HISS": 0.74, "HSE06, relaxed": 0.92}, {"member": "cell 1, site 163", "note": "Its trapped form is shallow in r²SCAN.", "r²SCAN": 1.17, "HSE06": 1.01, "DD-PBE0": 0.75, "HISS": 0.68}, {"member": "cell 1, site 90", "r²SCAN": 1.52, "HSE06": 1.38, "DD-PBE0": 1.1, "HISS": 1.03}, {"member": "cell 2, site 110", "note": "Its trapped form is shallow in r²SCAN.", "r²SCAN": 1.46, "HSE06": 1.39, "DD-PBE0": 1.11, "HISS": 1.0, "HSE06, relaxed": 1.36}, {"member": "cell 2, site 152", "note": "Its trapped form is shallow in r²SCAN.", "r²SCAN": 1.34, "HSE06": 1.34, "DD-PBE0": 1.06, "HISS": 1.13, "HSE06, relaxed": 1.29}, {"member": "cell 2, site 161", "note": "Its trapped form is shallow in r²SCAN.", "r²SCAN": 1.27, "HSE06": 1.22, "DD-PBE0": 0.94, "HISS": 1.05, "HSE06, relaxed": 1.18}, {"member": "cell 2, site 78", "note": "Its defect led to a lower form of the cell. Its trapped form is shallow in r²SCAN.", "r²SCAN": 1.27, "HSE06": 1.22, "DD-PBE0": 0.95, "HISS": 0.99, "HSE06, relaxed": 1.17}, {"member": "cell 3, site 100", "note": "Its trapped form is shallow in r²SCAN.", "r²SCAN": 1.33, "HSE06": 1.16, "DD-PBE0": 0.9, "HISS": 0.88, "HSE06, relaxed": 1.11}, {"member": "cell 3, site 153", "note": "Its trapped form is shallow in r²SCAN.", "r²SCAN": 1.33, "HSE06": 1.28, "DD-PBE0": 1.01, "HISS": 1.11, "HSE06, relaxed": 1.21}, {"member": "cell 3, site 165", "note": "Its trapped form is shallow in r²SCAN.", "r²SCAN": 1.49, "HSE06": 1.41, "DD-PBE0": 1.14, "HISS": 1.2, "HSE06, relaxed": 1.37}, {"member": "cell 3, site 75", "note": "Its trapped form is shallow in r²SCAN.", "r²SCAN": 0.79, "HSE06": 0.68, "DD-PBE0": 0.4, "HSE06, relaxed": 0.64}, {"member": "cell 4, site 104", "note": "Its trapped form is shallow in r²SCAN.", "r²SCAN": 0.89, "HSE06": 0.74, "DD-PBE0": 0.47, "HISS": 0.41, "HSE06, relaxed": 0.69}, {"member": "cell 4, site 116", "r²SCAN": 1.84, "HSE06": 1.69, "DD-PBE0": 1.41, "HISS": 1.28, "HSE06, relaxed": 1.65}, {"member": "cell 4, site 143", "note": "Its trapped form is shallow in r²SCAN.", "r²SCAN": 1.16, "HSE06": 1.01, "DD-PBE0": 0.74, "HISS": 0.71, "HSE06, relaxed": 0.97}, {"member": "cell 4, site 148", "r²SCAN": 1.11, "HSE06": 0.84, "DD-PBE0": 0.56, "HISS": 0.37, "HSE06, relaxed": 0.8}, {"member": "cell 5, site 125", "note": "Its trapped form is shallow in r²SCAN.", "HSE06": 0.85, "DD-PBE0": 0.58, "HISS": 0.51, "HSE06, relaxed": 0.8}, {"member": "cell 5, site 128", "note": "Its trapped form is shallow in r²SCAN.", "r²SCAN": 1.16, "HSE06": 0.98, "DD-PBE0": 0.71, "HISS": 0.6, "HSE06, relaxed": 0.92}, {"member": "cell 5, site 153", "note": "Its trapped form is shallow in r²SCAN.", "r²SCAN": 1.38, "HSE06": 1.26, "DD-PBE0": 0.98, "HISS": 0.99, "HSE06, relaxed": 1.2}, {"member": "cell 5, site 174", "r²SCAN": 1.17, "HSE06": 1.03, "DD-PBE0": 0.75, "HISS": 0.72, "HSE06, relaxed": 0.96}, {"member": "cell 6, site 127", "r²SCAN": 1.47, "HSE06": 1.33, "DD-PBE0": 1.05, "HISS": 1.09, "HSE06, relaxed": 1.3}, {"member": "cell 6, site 162", "r²SCAN": 1.32, "HSE06": 1.1, "DD-PBE0": 0.83, "HISS": 0.73, "HSE06, relaxed": 1.06}, {"member": "cell 6, site 176", "note": "Its trapped form is shallow in r²SCAN.", "r²SCAN": 0.97, "HSE06": 0.89, "DD-PBE0": 0.62, "HISS": 0.66}, {"member": "cell 6, site 78", "r²SCAN": 1.04, "HSE06": 0.86, "DD-PBE0": 0.58, "HISS": 0.53, "HSE06, relaxed": 0.83}, {"member": "cell 7, site 129", "note": "Its trapped form is shallow in r²SCAN.", "r²SCAN": 1.47, "HSE06": 1.24, "DD-PBE0": 0.98, "HISS": 0.88, "HSE06, relaxed": 1.2}, {"member": "cell 7, site 157", "r²SCAN": 1.38, "HSE06": 1.06, "DD-PBE0": 0.79, "HISS": 0.57, "HSE06, relaxed": 1.05}, {"member": "cell 7, site 78", "r²SCAN": 0.61, "HSE06": 0.59, "DD-PBE0": 0.3, "HISS": 0.36, "HSE06, relaxed": 0.53}, {"member": "cell 7, site 91", "r²SCAN": 1.53, "HSE06": 1.49, "DD-PBE0": 1.21, "HISS": 1.2, "HSE06, relaxed": 1.44}]}, {"quantity": "the level (+1/−1) from the conduction edge once each charge has made the most downhill of its lowest few hops, if any, in eV", "methods_and_checks": ["Plane-wave PAW DFT, in periodic amorphous cells of about 72 metal atoms that a learned potential quenched and r²SCAN relaxed. r²SCAN found the structures, and the hybrids are single points there. DD-PBE0 has 1/ε∞ of exact exchange, and HISS is a double range-separated hybrid. \"HSE06, relaxed\" is no single point, but has each structure converged again in HSE06. At each charge DFT relaxed starting structures about the site, and for a full shell that stayed there a learned potential proposed more. The lowest form at the site was taken, which needn't be the lowest in the cell. Where hops were searched, it then settled, step by step, into any lower minimum that it reaches with its electrons kept, either over less than 0.2 eV or, if that minimum is no hop away, by a way no higher than its lowest hop. Values are for the settled form unless they say otherwise. H was searched throughout one sphere, of radius 3.5 Å about an O, so its forms lie at different places. At +1 it's a hydroxyl. At −1 it was searched as H⁻ on metal, and separately as a hydroxyl beside two electrons that metals trap within 4.2 Å of the H, and a level takes the lower of those in each method unless it says otherwise. That second search mostly began by drawing two metals together as the O between them made way. It had no learned potential, hops or settling, so how fast its form arises is unknown, and charge 0 wasn't started from it. A formation energy has the Fermi level at the conduction edge, counts O from ½O₂ and H from ½H₂ at rest, and has Kumagai and Oba's correction for a charge's images. A level (q/q′) is the Fermi level at which those charges tie. Levels are counted from the same method's conduction edge in the perfect cell, with its atoms at rest, so a negative one is in the gap and a positive one in the band. A site that has no such form, as one that traps nothing, has no value. From each method's conduction edge, 29 levels lay on average 0.57 eV higher in r²SCAN than in the RPA with G₀W₀'s edge, and 0.40 higher in HSE06 (19 and 14% of G₀W₀'s gap). DD-PBE0's and HISS's differed from the RPA's by 2 and 5% of it (root mean squares), though their gaps are 17% wider. In a larger sample r²SCAN's offset from the RPA was about 60% greater in Ga₂O₃ than in In-rich films, and HSE06's 35% (from seven and eight levels), so both probably understate a fall in levels with Ga. Shallow forms may ionise in a larger cell, and are commonest in films with little Ga. We found no measured thermodynamic level or formation energy of this defect in an amorphous film, so those and their trends with composition are unchecked. r²SCAN and HSE06 make H a shallow donor in crystalline ZnO, In₂O₃ and β-Ga₂O₃, as H or muonium is observed to be, while DD-PBE0 and HISS put its (+1/−1) level 0.3 eV under β-Ga₂O₃'s conduction edge. In dense amorphous InGaZnO₄ each method makes the lowest H⁺ stabler than the lowest H⁻ up to the conduction edge, in all eight cells, and in HSE06 no neutral atom was stable at any of 58 sites, as measured carriers and muons imply. A hydroxyl beside two trapped electrons, which was searched after that check, is stabler than the cell's lowest H⁺ at the edge in one of them in DD-PBE0 and HISS, and in none in r²SCAN or HSE06. With no bar set, H⁻'s filled level there (at the 50 or so sites where it stood out from the valence band) was on average 27% shallower in HSE06 than a measured state that grows with H but may be OH's, and 3 to 6% deeper in HISS and DD-PBE0. Five of hydrogen's harmonic wavenumbers in crystalline ZnO and In₂O₃ were 5.3% from measured ones in r²SCAN (root mean square, with the stretches' anharmonicity taken out), which just misses our bar of 5%. HSE06's gap of amorphous InGaZnO₄ is 21% under measured ones, and DD-PBE0's and HISS's are 8 to 9% over."], "members": [{"member": "cell 1, site 115", "note": "Its trapped form is shallow in r²SCAN.", "r²SCAN": 1.14, "HSE06": 1.11, "DD-PBE0": 0.83, "HISS": 0.98}, {"member": "cell 1, site 159", "note": "Its trapped form is shallow in r²SCAN.", "r²SCAN": 1.08, "HSE06": 0.98, "DD-PBE0": 0.7, "HISS": 0.74, "HSE06, relaxed": 0.92}, {"member": "cell 1, site 163", "note": "Its trapped form is shallow in r²SCAN.", "r²SCAN": 1.42, "HSE06": 1.28, "HISS": 1.0, "HSE06, relaxed": 1.22}, {"member": "cell 1, site 90", "r²SCAN": 1.52, "HSE06": 1.38, "DD-PBE0": 1.1, "HISS": 1.03}, {"member": "cell 2, site 110", "note": "Its trapped form is shallow in r²SCAN.", "r²SCAN": 1.64, "HSE06": 1.59, "DD-PBE0": 1.31, "HISS": 1.23, "HSE06, relaxed": 1.55}, {"member": "cell 2, site 152", "note": "Its trapped form is shallow in r²SCAN.", "r²SCAN": 1.34, "HSE06": 1.34, "DD-PBE0": 1.06, "HISS": 1.13, "HSE06, relaxed": 1.29}, {"member": "cell 2, site 161", "note": "Its trapped form is shallow in r²SCAN.", "r²SCAN": 1.27, "HSE06": 1.22, "DD-PBE0": 0.94, "HISS": 1.05, "HSE06, relaxed": 1.18}, {"member": "cell 2, site 78", "note": "Its defect led to a lower form of the cell. Its trapped form is shallow in r²SCAN.", "r²SCAN": 1.27, "HSE06": 1.22, "DD-PBE0": 0.95, "HISS": 0.99, "HSE06, relaxed": 1.17}, {"member": "cell 3, site 100", "note": "Its trapped form is shallow in r²SCAN.", "r²SCAN": 1.33, "HSE06": 1.16, "DD-PBE0": 0.9, "HISS": 0.88, "HSE06, relaxed": 1.11}, {"member": "cell 3, site 153", "note": "Its trapped form is shallow in r²SCAN.", "r²SCAN": 1.33, "HSE06": 1.28, "DD-PBE0": 1.01, "HISS": 1.11, "HSE06, relaxed": 1.21}, {"member": "cell 3, site 165", "note": "Its trapped form is shallow in r²SCAN.", "r²SCAN": 1.49, "HSE06": 1.41, "DD-PBE0": 1.14, "HISS": 1.2, "HSE06, relaxed": 1.37}, {"member": "cell 3, site 75", "note": "Its trapped form is shallow in r²SCAN.", "r²SCAN": 0.79, "HSE06": 0.68, "DD-PBE0": 0.4, "HSE06, relaxed": 0.64}, {"member": "cell 4, site 104", "note": "Its trapped form is shallow in r²SCAN.", "r²SCAN": 0.89, "HSE06": 0.74, "DD-PBE0": 0.47, "HISS": 0.41, "HSE06, relaxed": 0.69}, {"member": "cell 4, site 116", "r²SCAN": 1.73, "HSE06": 1.59, "DD-PBE0": 1.32, "HISS": 1.23, "HSE06, relaxed": 1.55}, {"member": "cell 4, site 143", "note": "Its trapped form is shallow in r²SCAN.", "r²SCAN": 1.16, "HSE06": 1.01, "DD-PBE0": 0.74, "HISS": 0.71, "HSE06, relaxed": 0.97}, {"member": "cell 4, site 148", "r²SCAN": 1.11, "HSE06": 0.84, "DD-PBE0": 0.56, "HISS": 0.37, "HSE06, relaxed": 0.8}, {"member": "cell 5, site 125", "note": "Its trapped form is shallow in r²SCAN.", "r²SCAN": 1.07, "HSE06": 0.91, "DD-PBE0": 0.63, "HISS": 0.59, "HSE06, relaxed": 0.84}, {"member": "cell 5, site 128", "note": "Its trapped form is shallow in r²SCAN.", "r²SCAN": 1.16, "HSE06": 0.98, "DD-PBE0": 0.71, "HISS": 0.6, "HSE06, relaxed": 0.92}, {"member": "cell 5, site 153", "note": "Its trapped form is shallow in r²SCAN.", "r²SCAN": 1.38, "HSE06": 1.26, "DD-PBE0": 0.98, "HISS": 0.99, "HSE06, relaxed": 1.2}, {"member": "cell 5, site 174", "r²SCAN": 1.17, "HSE06": 1.03, "DD-PBE0": 0.75, "HISS": 0.72, "HSE06, relaxed": 0.96}, {"member": "cell 6, site 127", "r²SCAN": 1.47, "HSE06": 1.33, "DD-PBE0": 1.05, "HISS": 1.09, "HSE06, relaxed": 1.3}, {"member": "cell 6, site 162", "r²SCAN": 1.32, "HSE06": 1.1, "DD-PBE0": 0.83, "HISS": 0.73, "HSE06, relaxed": 1.06}, {"member": "cell 6, site 176", "note": "Its trapped form is shallow in r²SCAN.", "r²SCAN": 0.97, "HSE06": 0.89, "DD-PBE0": 0.62, "HISS": 0.66}, {"member": "cell 6, site 78", "r²SCAN": 1.04, "HSE06": 0.86, "DD-PBE0": 0.58, "HISS": 0.53, "HSE06, relaxed": 0.83}, {"member": "cell 7, site 129", "note": "Its trapped form is shallow in r²SCAN.", "r²SCAN": 1.47, "HSE06": 1.24, "DD-PBE0": 0.98, "HISS": 0.88, "HSE06, relaxed": 1.2}, {"member": "cell 7, site 157", "r²SCAN": 1.38, "HSE06": 1.06, "DD-PBE0": 0.79, "HISS": 0.57, "HSE06, relaxed": 1.05}, {"member": "cell 7, site 78", "r²SCAN": 0.61, "HSE06": 0.59, "DD-PBE0": 0.3, "HISS": 0.36, "HSE06, relaxed": 0.53}, {"member": "cell 7, site 91", "r²SCAN": 1.53, "HSE06": 1.49, "DD-PBE0": 1.21, "HISS": 1.2, "HSE06, relaxed": 1.44}]}, {"quantity": "the formation energy at charge +1, in eV", "methods_and_checks": ["Plane-wave PAW DFT, in periodic amorphous cells of about 72 metal atoms that a learned potential quenched and r²SCAN relaxed. r²SCAN found the structures, and the hybrids are single points there. DD-PBE0 has 1/ε∞ of exact exchange, and HISS is a double range-separated hybrid. \"HSE06, relaxed\" is no single point, but has each structure converged again in HSE06. At each charge DFT relaxed starting structures about the site, and for a full shell that stayed there a learned potential proposed more. The lowest form at the site was taken, which needn't be the lowest in the cell. Where hops were searched, it then settled, step by step, into any lower minimum that it reaches with its electrons kept, either over less than 0.2 eV or, if that minimum is no hop away, by a way no higher than its lowest hop. Values are for the settled form unless they say otherwise. H was searched throughout one sphere, of radius 3.5 Å about an O, so its forms lie at different places. At +1 it's a hydroxyl. At −1 it was searched as H⁻ on metal, and separately as a hydroxyl beside two electrons that metals trap within 4.2 Å of the H, and a level takes the lower of those in each method unless it says otherwise. That second search mostly began by drawing two metals together as the O between them made way. It had no learned potential, hops or settling, so how fast its form arises is unknown, and charge 0 wasn't started from it. A formation energy has the Fermi level at the conduction edge, counts O from ½O₂ and H from ½H₂ at rest, and has Kumagai and Oba's correction for a charge's images. A level (q/q′) is the Fermi level at which those charges tie. Levels are counted from the same method's conduction edge in the perfect cell, with its atoms at rest, so a negative one is in the gap and a positive one in the band. A site that has no such form, as one that traps nothing, has no value. From each method's conduction edge, 29 levels lay on average 0.57 eV higher in r²SCAN than in the RPA with G₀W₀'s edge, and 0.40 higher in HSE06 (19 and 14% of G₀W₀'s gap). DD-PBE0's and HISS's differed from the RPA's by 2 and 5% of it (root mean squares), though their gaps are 17% wider. In a larger sample r²SCAN's offset from the RPA was about 60% greater in Ga₂O₃ than in In-rich films, and HSE06's 35% (from seven and eight levels), so both probably understate a fall in levels with Ga. Shallow forms may ionise in a larger cell, and are commonest in films with little Ga. We found no measured thermodynamic level or formation energy of this defect in an amorphous film, so those and their trends with composition are unchecked. r²SCAN and HSE06 make H a shallow donor in crystalline ZnO, In₂O₃ and β-Ga₂O₃, as H or muonium is observed to be, while DD-PBE0 and HISS put its (+1/−1) level 0.3 eV under β-Ga₂O₃'s conduction edge. In dense amorphous InGaZnO₄ each method makes the lowest H⁺ stabler than the lowest H⁻ up to the conduction edge, in all eight cells, and in HSE06 no neutral atom was stable at any of 58 sites, as measured carriers and muons imply. A hydroxyl beside two trapped electrons, which was searched after that check, is stabler than the cell's lowest H⁺ at the edge in one of them in DD-PBE0 and HISS, and in none in r²SCAN or HSE06. With no bar set, H⁻'s filled level there (at the 50 or so sites where it stood out from the valence band) was on average 27% shallower in HSE06 than a measured state that grows with H but may be OH's, and 3 to 6% deeper in HISS and DD-PBE0. Five of hydrogen's harmonic wavenumbers in crystalline ZnO and In₂O₃ were 5.3% from measured ones in r²SCAN (root mean square, with the stretches' anharmonicity taken out), which just misses our bar of 5%. HSE06's gap of amorphous InGaZnO₄ is 21% under measured ones, and DD-PBE0's and HISS's are 8 to 9% over."], "members": [{"member": "cell 1, site 115", "note": "Its own metals are In3.", "r²SCAN": -1.42, "HSE06": -1.35, "DD-PBE0": -1.08, "HISS": -1.07, "HSE06, relaxed": -1.29}, {"member": "cell 1, site 159", "note": "Its own metals are In3.", "r²SCAN": -1.62, "HSE06": -1.46, "DD-PBE0": -1.19, "HISS": -1.06, "HSE06, relaxed": -1.4}, {"member": "cell 1, site 163", "note": "Its own metals are In3.", "r²SCAN": -1.22, "DD-PBE0": -0.75, "HISS": -0.54}, {"member": "cell 1, site 90", "note": "Its own metals are In3.", "r²SCAN": -1.16, "HSE06": -1.12, "DD-PBE0": -0.84, "HISS": -0.75, "HSE06, relaxed": -1.1}, {"member": "cell 2, site 110", "note": "Its own metals are In3.", "r²SCAN": -1.34, "HSE06": -1.24, "DD-PBE0": -0.97, "HISS": -0.88, "HSE06, relaxed": -1.22}, {"member": "cell 2, site 152", "note": "Its own metals are In3.", "r²SCAN": -1.54, "HSE06": -1.46, "DD-PBE0": -1.18, "HISS": -1.15, "HSE06, relaxed": -1.42}, {"member": "cell 2, site 161", "note": "Its own metals are In2.", "r²SCAN": -1.77, "HSE06": -1.67, "DD-PBE0": -1.39, "HISS": -1.33, "HSE06, relaxed": -1.64}, {"member": "cell 2, site 78", "note": "Its own metals are In3. Its defect led to a lower form of the cell.", "r²SCAN": -1.4, "HSE06": -1.32, "DD-PBE0": -1.04, "HISS": -1.0, "HSE06, relaxed": -1.28}, {"member": "cell 3, site 100", "note": "Its own metals are In2.", "r²SCAN": -1.56, "HSE06": -1.36, "DD-PBE0": -1.09, "HISS": -1.0, "HSE06, relaxed": -1.3}, {"member": "cell 3, site 153", "note": "Its own metals are In4.", "r²SCAN": -1.45, "HSE06": -1.31, "DD-PBE0": -1.04, "HISS": -0.94, "HSE06, relaxed": -1.27}, {"member": "cell 3, site 165", "note": "Its own metals are In2.", "r²SCAN": -1.92, "HSE06": -1.83, "DD-PBE0": -1.55, "HISS": -1.54, "HSE06, relaxed": -1.78}, {"member": "cell 3, site 75", "note": "Its own metals are In3.", "r²SCAN": -1.85, "HSE06": -1.74, "DD-PBE0": -1.47, "HISS": -1.4, "HSE06, relaxed": -1.7}, {"member": "cell 4, site 104", "note": "Its own metals are In3.", "r²SCAN": -1.52, "HSE06": -1.47, "DD-PBE0": -1.19, "HISS": -1.21, "HSE06, relaxed": -1.42}, {"member": "cell 4, site 116", "note": "Its own metals are In3.", "r²SCAN": -1.81, "HSE06": -1.72, "DD-PBE0": -1.44, "HISS": -1.46, "HSE06, relaxed": -1.67}, {"member": "cell 4, site 143", "note": "Its own metals are In2.", "r²SCAN": -1.41, "HSE06": -1.3, "DD-PBE0": -1.03, "HISS": -0.96, "HSE06, relaxed": -1.25}, {"member": "cell 4, site 148", "note": "Its own metals are In3.", "r²SCAN": -1.2, "HSE06": -1.11, "DD-PBE0": -0.84, "HISS": -0.81, "HSE06, relaxed": -1.09}, {"member": "cell 5, site 125", "note": "Its own metals are In3.", "r²SCAN": -1.4, "HSE06": -1.33, "DD-PBE0": -1.05, "HISS": -1.0, "HSE06, relaxed": -1.28}, {"member": "cell 5, site 128", "note": "Its own metals are In2.", "r²SCAN": -1.7, "HSE06": -1.66, "DD-PBE0": -1.38, "HISS": -1.41, "HSE06, relaxed": -1.58}, {"member": "cell 5, site 153", "note": "Its own metals are In3.", "r²SCAN": -1.37, "HSE06": -1.36, "DD-PBE0": -1.08, "HISS": -1.1, "HSE06, relaxed": -1.29}, {"member": "cell 5, site 174", "note": "Its own metals are In3.", "r²SCAN": -1.55, "HSE06": -1.49, "DD-PBE0": -1.21, "HISS": -1.23, "HSE06, relaxed": -1.39}, {"member": "cell 6, site 127", "note": "Its own metals are In2.", "r²SCAN": -2.09, "HSE06": -1.91, "DD-PBE0": -1.64, "HISS": -1.54, "HSE06, relaxed": -1.87}, {"member": "cell 6, site 162", "note": "Its own metals are In3.", "r²SCAN": -1.71, "HSE06": -1.55, "DD-PBE0": -1.28, "HISS": -1.15, "HSE06, relaxed": -1.51}, {"member": "cell 6, site 176", "note": "Its own metals are In3.", "r²SCAN": -0.92, "HSE06": -0.9, "DD-PBE0": -0.62, "HISS": -0.63}, {"member": "cell 6, site 78", "note": "Its own metals are In3.", "r²SCAN": -1.14, "HSE06": -1.07, "DD-PBE0": -0.8, "HISS": -0.75, "HSE06, relaxed": -1.05}, {"member": "cell 7, site 129", "note": "Its own metals are In2.", "r²SCAN": -1.71, "HSE06": -1.22, "DD-PBE0": -0.97, "HISS": -0.52, "HSE06, relaxed": -1.2}, {"member": "cell 7, site 157", "note": "Its own metals are In3.", "r²SCAN": -1.97, "HSE06": -1.42, "DD-PBE0": -1.17, "HISS": -0.66, "HSE06, relaxed": -1.43}, {"member": "cell 7, site 78", "note": "Its own metals are In2.", "r²SCAN": -0.99, "HSE06": -0.87, "DD-PBE0": -0.59, "HISS": -0.54, "HSE06, relaxed": -0.85}, {"member": "cell 7, site 91", "note": "Its own metals are In3.", "r²SCAN": -1.63, "HSE06": -1.49, "DD-PBE0": -1.21, "HISS": -1.11, "HSE06, relaxed": -1.46}]}, {"quantity": "the formation energy at charge −1, in eV", "methods_and_checks": ["Plane-wave PAW DFT, in periodic amorphous cells of about 72 metal atoms that a learned potential quenched and r²SCAN relaxed. r²SCAN found the structures, and the hybrids are single points there. DD-PBE0 has 1/ε∞ of exact exchange, and HISS is a double range-separated hybrid. \"HSE06, relaxed\" is no single point, but has each structure converged again in HSE06. At each charge DFT relaxed starting structures about the site, and for a full shell that stayed there a learned potential proposed more. The lowest form at the site was taken, which needn't be the lowest in the cell. Where hops were searched, it then settled, step by step, into any lower minimum that it reaches with its electrons kept, either over less than 0.2 eV or, if that minimum is no hop away, by a way no higher than its lowest hop. Values are for the settled form unless they say otherwise. H was searched throughout one sphere, of radius 3.5 Å about an O, so its forms lie at different places. At +1 it's a hydroxyl. At −1 it was searched as H⁻ on metal, and separately as a hydroxyl beside two electrons that metals trap within 4.2 Å of the H, and a level takes the lower of those in each method unless it says otherwise. That second search mostly began by drawing two metals together as the O between them made way. It had no learned potential, hops or settling, so how fast its form arises is unknown, and charge 0 wasn't started from it. A formation energy has the Fermi level at the conduction edge, counts O from ½O₂ and H from ½H₂ at rest, and has Kumagai and Oba's correction for a charge's images. A level (q/q′) is the Fermi level at which those charges tie. Levels are counted from the same method's conduction edge in the perfect cell, with its atoms at rest, so a negative one is in the gap and a positive one in the band. A site that has no such form, as one that traps nothing, has no value. From each method's conduction edge, 29 levels lay on average 0.57 eV higher in r²SCAN than in the RPA with G₀W₀'s edge, and 0.40 higher in HSE06 (19 and 14% of G₀W₀'s gap). DD-PBE0's and HISS's differed from the RPA's by 2 and 5% of it (root mean squares), though their gaps are 17% wider. In a larger sample r²SCAN's offset from the RPA was about 60% greater in Ga₂O₃ than in In-rich films, and HSE06's 35% (from seven and eight levels), so both probably understate a fall in levels with Ga. Shallow forms may ionise in a larger cell, and are commonest in films with little Ga. We found no measured thermodynamic level or formation energy of this defect in an amorphous film, so those and their trends with composition are unchecked. r²SCAN and HSE06 make H a shallow donor in crystalline ZnO, In₂O₃ and β-Ga₂O₃, as H or muonium is observed to be, while DD-PBE0 and HISS put its (+1/−1) level 0.3 eV under β-Ga₂O₃'s conduction edge. In dense amorphous InGaZnO₄ each method makes the lowest H⁺ stabler than the lowest H⁻ up to the conduction edge, in all eight cells, and in HSE06 no neutral atom was stable at any of 58 sites, as measured carriers and muons imply. A hydroxyl beside two trapped electrons, which was searched after that check, is stabler than the cell's lowest H⁺ at the edge in one of them in DD-PBE0 and HISS, and in none in r²SCAN or HSE06. With no bar set, H⁻'s filled level there (at the 50 or so sites where it stood out from the valence band) was on average 27% shallower in HSE06 than a measured state that grows with H but may be OH's, and 3 to 6% deeper in HISS and DD-PBE0. Five of hydrogen's harmonic wavenumbers in crystalline ZnO and In₂O₃ were 5.3% from measured ones in r²SCAN (root mean square, with the stretches' anharmonicity taken out), which just misses our bar of 5%. HSE06's gap of amorphous InGaZnO₄ is 21% under measured ones, and DD-PBE0's and HISS's are 8 to 9% over."], "members": [{"member": "cell 1, site 115", "note": "Its trapped form is shallow in r²SCAN.", "r²SCAN": 0.86, "HSE06": 0.87, "DD-PBE0": 0.58, "HISS": 0.89}, {"member": "cell 1, site 159", "note": "Its trapped form is shallow in r²SCAN.", "r²SCAN": 0.54, "HSE06": 0.5, "DD-PBE0": 0.22, "HISS": 0.42, "HSE06, relaxed": 0.44}, {"member": "cell 1, site 163", "note": "Its trapped form is shallow in r²SCAN.", "r²SCAN": 1.13, "HSE06": 1.01, "DD-PBE0": 0.75, "HISS": 0.83, "HSE06, relaxed": 0.93}, {"member": "cell 1, site 90", "r²SCAN": 1.88, "HSE06": 1.63, "DD-PBE0": 1.36, "HISS": 1.31}, {"member": "cell 2, site 110", "note": "Its trapped form is shallow in r²SCAN.", "r²SCAN": 1.57, "HSE06": 1.53, "DD-PBE0": 1.26, "HISS": 1.11, "HSE06, relaxed": 1.49}, {"member": "cell 2, site 152", "note": "Its trapped form is shallow in r²SCAN.", "r²SCAN": 1.14, "HSE06": 1.22, "DD-PBE0": 0.93, "HISS": 1.11, "HSE06, relaxed": 1.16}, {"member": "cell 2, site 161", "note": "Its trapped form is shallow in r²SCAN.", "r²SCAN": 0.77, "HSE06": 0.77, "DD-PBE0": 0.48, "HISS": 0.77, "HSE06, relaxed": 0.72}, {"member": "cell 2, site 78", "note": "Its defect led to a lower form of the cell. Its trapped form is shallow in r²SCAN.", "r²SCAN": 1.14, "HSE06": 1.12, "DD-PBE0": 0.86, "HISS": 0.99, "HSE06, relaxed": 1.06}, {"member": "cell 3, site 100", "note": "Its trapped form is shallow in r²SCAN.", "r²SCAN": 1.1, "HSE06": 0.97, "DD-PBE0": 0.7, "HISS": 0.76, "HSE06, relaxed": 0.92}, {"member": "cell 3, site 153", "note": "Its trapped form is shallow in r²SCAN.", "r²SCAN": 1.21, "HSE06": 1.26, "DD-PBE0": 0.98, "HISS": 1.27, "HSE06, relaxed": 1.14}, {"member": "cell 3, site 165", "note": "Its trapped form is shallow in r²SCAN.", "r²SCAN": 1.07, "HSE06": 1.0, "DD-PBE0": 0.72, "HISS": 0.85, "HSE06, relaxed": 0.96}, {"member": "cell 3, site 75", "note": "Its trapped form is shallow in r²SCAN.", "r²SCAN": -0.27, "HSE06": -0.38, "DD-PBE0": -0.66, "HISS": -0.61, "HSE06, relaxed": -0.42}, {"member": "cell 4, site 104", "note": "Its trapped form is shallow in r²SCAN.", "r²SCAN": 0.27, "HSE06": 0.01, "DD-PBE0": -0.26, "HISS": -0.38, "HSE06, relaxed": -0.04}, {"member": "cell 4, site 116", "r²SCAN": 1.87, "HSE06": 1.65, "DD-PBE0": 1.38, "HISS": 1.1, "HSE06, relaxed": 1.63}, {"member": "cell 4, site 143", "note": "Its trapped form is shallow in r²SCAN.", "r²SCAN": 0.91, "HSE06": 0.72, "DD-PBE0": 0.46, "HISS": 0.46, "HSE06, relaxed": 0.69}, {"member": "cell 4, site 148", "r²SCAN": 1.01, "HSE06": 0.56, "DD-PBE0": 0.29, "HISS": -0.07, "HSE06, relaxed": 0.52}, {"member": "cell 5, site 125", "note": "Its trapped form is shallow in r²SCAN.", "r²SCAN": 0.63, "HSE06": 0.37, "DD-PBE0": 0.1, "HISS": 0.02, "HSE06, relaxed": 0.33}, {"member": "cell 5, site 128", "note": "Its trapped form is shallow in r²SCAN.", "r²SCAN": 0.62, "HSE06": 0.3, "DD-PBE0": 0.03, "HISS": -0.21, "HSE06, relaxed": 0.26}, {"member": "cell 5, site 153", "note": "Its trapped form is shallow in r²SCAN.", "r²SCAN": 1.38, "HSE06": 1.15, "DD-PBE0": 0.88, "HISS": 0.87, "HSE06, relaxed": 1.12}, {"member": "cell 5, site 174", "r²SCAN": 0.8, "HSE06": 0.56, "DD-PBE0": 0.29, "HISS": 0.21, "HSE06, relaxed": 0.53}, {"member": "cell 6, site 127", "r²SCAN": 0.84, "HSE06": 0.76, "DD-PBE0": 0.47, "HISS": 0.63, "HSE06, relaxed": 0.73}, {"member": "cell 6, site 162", "r²SCAN": 0.93, "HSE06": 0.65, "DD-PBE0": 0.37, "HISS": 0.3, "HSE06, relaxed": 0.61}, {"member": "cell 6, site 176", "note": "Its trapped form is shallow in r²SCAN.", "r²SCAN": 1.03, "HSE06": 0.89, "DD-PBE0": 0.62, "HISS": 0.69, "HSE06, relaxed": 0.84}, {"member": "cell 6, site 78", "r²SCAN": 0.93, "HSE06": 0.65, "DD-PBE0": 0.37, "HISS": 0.3, "HSE06, relaxed": 0.61}, {"member": "cell 7, site 129", "note": "Its trapped form is shallow in r²SCAN.", "r²SCAN": 1.24, "HSE06": 1.27, "DD-PBE0": 1.0, "HISS": 1.24, "HSE06, relaxed": 1.2}, {"member": "cell 7, site 157", "r²SCAN": 0.79, "HSE06": 0.7, "DD-PBE0": 0.42, "HISS": 0.48, "HSE06, relaxed": 0.66}, {"member": "cell 7, site 78", "r²SCAN": 0.23, "HSE06": 0.3, "DD-PBE0": 0.0, "HISS": 0.18, "HSE06, relaxed": 0.22}, {"member": "cell 7, site 91", "r²SCAN": 1.43, "HSE06": 1.5, "DD-PBE0": 1.2, "HISS": 1.3, "HSE06, relaxed": 1.42}], "agreement": {"margin": 0.05, "all methods": {"on_each_member's_sign": {"agree": 23, "disagree": 3, "too_close_to_tell": 2}, "on_each_pair's_order": {"agree": 294, "disagree": 43, "too_close_to_tell": 41}}, "HSE06 against r²SCAN": {"on_each_member's_sign": {"agree": 27, "disagree": 0, "too_close_to_tell": 1}, "on_each_pair's_order": {"agree": 322, "disagree": 18, "too_close_to_tell": 38}, "mean_difference": -0.125, "mean_absolute_difference_as_percent_of_the_mean_size": 15.0, "mean_absolute_difference_in_changes_between_members_as_percent_of_their_mean_size": 31.5}, "DD-PBE0 against r²SCAN": {"on_each_member's_sign": {"agree": 25, "disagree": 1, "too_close_to_tell": 2}, "on_each_pair's_order": {"agree": 324, "disagree": 17, "too_close_to_tell": 37}, "mean_difference": -0.402, "mean_absolute_difference_as_percent_of_the_mean_size": 40.8, "mean_absolute_difference_in_changes_between_members_as_percent_of_their_mean_size": 30.1}, "HISS against r²SCAN": {"on_each_member's_sign": {"agree": 24, "disagree": 3, "too_close_to_tell": 1}, "on_each_pair's_order": {"agree": 296, "disagree": 43, "too_close_to_tell": 39}, "mean_difference": -0.365, "mean_absolute_difference_as_percent_of_the_mean_size": 37.7, "mean_absolute_difference_in_changes_between_members_as_percent_of_their_mean_size": 66.4}, "HSE06, relaxed against r²SCAN": {"on_each_member's_sign": {"agree": 25, "disagree": 0, "too_close_to_tell": 1}, "on_each_pair's_order": {"agree": 278, "disagree": 13, "too_close_to_tell": 34}, "mean_difference": -0.176, "mean_absolute_difference_as_percent_of_the_mean_size": 18.6, "mean_absolute_difference_in_changes_between_members_as_percent_of_their_mean_size": 30.1}}}, {"quantity": "the level (+1/−1) from the conduction edge with H⁻ alone at −1, in eV", "methods_and_checks": ["Plane-wave PAW DFT, in periodic amorphous cells of about 72 metal atoms that a learned potential quenched and r²SCAN relaxed. r²SCAN found the structures, and the hybrids are single points there. DD-PBE0 has 1/ε∞ of exact exchange, and HISS is a double range-separated hybrid. \"HSE06, relaxed\" is no single point, but has each structure converged again in HSE06. At each charge DFT relaxed starting structures about the site, and for a full shell that stayed there a learned potential proposed more. The lowest form at the site was taken, which needn't be the lowest in the cell. Where hops were searched, it then settled, step by step, into any lower minimum that it reaches with its electrons kept, either over less than 0.2 eV or, if that minimum is no hop away, by a way no higher than its lowest hop. Values are for the settled form unless they say otherwise. H was searched throughout one sphere, of radius 3.5 Å about an O, so its forms lie at different places. At +1 it's a hydroxyl. At −1 it was searched as H⁻ on metal, and separately as a hydroxyl beside two electrons that metals trap within 4.2 Å of the H, and a level takes the lower of those in each method unless it says otherwise. That second search mostly began by drawing two metals together as the O between them made way. It had no learned potential, hops or settling, so how fast its form arises is unknown, and charge 0 wasn't started from it. A formation energy has the Fermi level at the conduction edge, counts O from ½O₂ and H from ½H₂ at rest, and has Kumagai and Oba's correction for a charge's images. A level (q/q′) is the Fermi level at which those charges tie. Levels are counted from the same method's conduction edge in the perfect cell, with its atoms at rest, so a negative one is in the gap and a positive one in the band. A site that has no such form, as one that traps nothing, has no value. From each method's conduction edge, 29 levels lay on average 0.57 eV higher in r²SCAN than in the RPA with G₀W₀'s edge, and 0.40 higher in HSE06 (19 and 14% of G₀W₀'s gap). DD-PBE0's and HISS's differed from the RPA's by 2 and 5% of it (root mean squares), though their gaps are 17% wider. In a larger sample r²SCAN's offset from the RPA was about 60% greater in Ga₂O₃ than in In-rich films, and HSE06's 35% (from seven and eight levels), so both probably understate a fall in levels with Ga. Shallow forms may ionise in a larger cell, and are commonest in films with little Ga. We found no measured thermodynamic level or formation energy of this defect in an amorphous film, so those and their trends with composition are unchecked. r²SCAN and HSE06 make H a shallow donor in crystalline ZnO, In₂O₃ and β-Ga₂O₃, as H or muonium is observed to be, while DD-PBE0 and HISS put its (+1/−1) level 0.3 eV under β-Ga₂O₃'s conduction edge. In dense amorphous InGaZnO₄ each method makes the lowest H⁺ stabler than the lowest H⁻ up to the conduction edge, in all eight cells, and in HSE06 no neutral atom was stable at any of 58 sites, as measured carriers and muons imply. A hydroxyl beside two trapped electrons, which was searched after that check, is stabler than the cell's lowest H⁺ at the edge in one of them in DD-PBE0 and HISS, and in none in r²SCAN or HSE06. With no bar set, H⁻'s filled level there (at the 50 or so sites where it stood out from the valence band) was on average 27% shallower in HSE06 than a measured state that grows with H but may be OH's, and 3 to 6% deeper in HISS and DD-PBE0. Five of hydrogen's harmonic wavenumbers in crystalline ZnO and In₂O₃ were 5.3% from measured ones in r²SCAN (root mean square, with the stretches' anharmonicity taken out), which just misses our bar of 5%. HSE06's gap of amorphous InGaZnO₄ is 21% under measured ones, and DD-PBE0's and HISS's are 8 to 9% over."], "members": [{"member": "cell 1, site 115", "r²SCAN": 1.47, "HSE06": 1.38, "DD-PBE0": 1.1, "HISS": 1.04, "HSE06, relaxed": 1.35}, {"member": "cell 1, site 159", "r²SCAN": 1.55, "HSE06": 1.4, "DD-PBE0": 1.13, "HISS": 0.99, "HSE06, relaxed": 1.36}, {"member": "cell 1, site 163", "r²SCAN": 1.51, "HSE06": 1.35, "DD-PBE0": 1.07, "HISS": 0.91}, {"member": "cell 1, site 90", "r²SCAN": 1.63, "HSE06": 1.53, "DD-PBE0": 1.25, "HISS": 1.13, "HSE06, relaxed": 1.5}, {"member": "cell 2, site 110", "r²SCAN": 1.53, "HSE06": 1.39, "DD-PBE0": 1.11, "HISS": 1.0, "HSE06, relaxed": 1.36}, {"member": "cell 2, site 152", "r²SCAN": 1.52, "HSE06": 1.45, "DD-PBE0": 1.17, "HISS": 1.13, "HSE06, relaxed": 1.41}, {"member": "cell 2, site 161", "r²SCAN": 1.68, "HSE06": 1.61, "DD-PBE0": 1.34, "HISS": 1.3, "HSE06, relaxed": 1.59}, {"member": "cell 2, site 78", "note": "Its defect led to a lower form of the cell.", "r²SCAN": 1.45, "HSE06": 1.36, "DD-PBE0": 1.08, "HISS": 0.99, "HSE06, relaxed": 1.32}, {"member": "cell 3, site 100", "r²SCAN": 1.72, "HSE06": 1.58, "DD-PBE0": 1.31, "HISS": 1.21, "HSE06, relaxed": 1.54}, {"member": "cell 3, site 153", "r²SCAN": 1.54, "HSE06": 1.46, "DD-PBE0": 1.19, "HISS": 1.13, "HSE06, relaxed": 1.44}, {"member": "cell 3, site 165", "r²SCAN": 1.81, "HSE06": 1.75, "DD-PBE0": 1.47, "HISS": 1.47, "HSE06, relaxed": 1.7}, {"member": "cell 3, site 75", "r²SCAN": 1.57, "HSE06": 1.45, "DD-PBE0": 1.17, "HISS": 1.05, "HSE06, relaxed": 1.41}, {"member": "cell 4, site 104", "r²SCAN": 1.19, "HSE06": 1.06, "DD-PBE0": 0.78, "HISS": 0.62}, {"member": "cell 4, site 116", "r²SCAN": 1.84, "HSE06": 1.69, "DD-PBE0": 1.41, "HISS": 1.28, "HSE06, relaxed": 1.65}, {"member": "cell 4, site 143", "r²SCAN": 1.33, "HSE06": 1.19, "DD-PBE0": 0.91, "HISS": 0.74, "HSE06, relaxed": 1.14}, {"member": "cell 4, site 148", "r²SCAN": 1.49, "HSE06": 1.4, "DD-PBE0": 1.12, "HISS": 1.07, "HSE06, relaxed": 1.37}, {"member": "cell 5, site 125", "r²SCAN": 1.41, "HSE06": 1.29, "DD-PBE0": 1.01, "HISS": 0.87, "HSE06, relaxed": 1.25}, {"member": "cell 5, site 128", "r²SCAN": 1.88, "HSE06": 1.72, "DD-PBE0": 1.45, "HISS": 1.34, "HSE06, relaxed": 1.68}, {"member": "cell 5, site 153", "r²SCAN": 1.54, "HSE06": 1.45, "DD-PBE0": 1.18, "HISS": 1.06, "HSE06, relaxed": 1.41}, {"member": "cell 5, site 174", "r²SCAN": 1.62, "HSE06": 1.54, "DD-PBE0": 1.26, "HISS": 1.23, "HSE06, relaxed": 1.48}, {"member": "cell 6, site 127", "r²SCAN": 1.92, "HSE06": 1.79, "DD-PBE0": 1.51, "HISS": 1.41, "HSE06, relaxed": 1.75}, {"member": "cell 6, site 162", "r²SCAN": 1.7, "HSE06": 1.56, "DD-PBE0": 1.29, "HISS": 1.19}, {"member": "cell 6, site 78", "r²SCAN": 1.33, "HSE06": 1.19, "DD-PBE0": 0.92, "HISS": 0.78, "HSE06, relaxed": 1.17}, {"member": "cell 7, site 129", "r²SCAN": 1.96, "HSE06": 1.66, "DD-PBE0": 1.39, "HISS": 1.13, "HSE06, relaxed": 1.62}, {"member": "cell 7, site 157", "r²SCAN": 1.66, "HSE06": 1.32, "DD-PBE0": 1.05, "HISS": 0.71, "HSE06, relaxed": 1.31}, {"member": "cell 7, site 78", "r²SCAN": 1.32, "HSE06": 1.27, "DD-PBE0": 0.98, "HISS": 0.96, "HSE06, relaxed": 1.22}, {"member": "cell 7, site 91", "r²SCAN": 1.53, "HSE06": 1.49, "DD-PBE0": 1.21, "HISS": 1.2, "HSE06, relaxed": 1.44}]}, {"quantity": "the formation energy at charge −1 with H⁻ alone, in eV", "methods_and_checks": ["Plane-wave PAW DFT, in periodic amorphous cells of about 72 metal atoms that a learned potential quenched and r²SCAN relaxed. r²SCAN found the structures, and the hybrids are single points there. DD-PBE0 has 1/ε∞ of exact exchange, and HISS is a double range-separated hybrid. \"HSE06, relaxed\" is no single point, but has each structure converged again in HSE06. At each charge DFT relaxed starting structures about the site, and for a full shell that stayed there a learned potential proposed more. The lowest form at the site was taken, which needn't be the lowest in the cell. Where hops were searched, it then settled, step by step, into any lower minimum that it reaches with its electrons kept, either over less than 0.2 eV or, if that minimum is no hop away, by a way no higher than its lowest hop. Values are for the settled form unless they say otherwise. H was searched throughout one sphere, of radius 3.5 Å about an O, so its forms lie at different places. At +1 it's a hydroxyl. At −1 it was searched as H⁻ on metal, and separately as a hydroxyl beside two electrons that metals trap within 4.2 Å of the H, and a level takes the lower of those in each method unless it says otherwise. That second search mostly began by drawing two metals together as the O between them made way. It had no learned potential, hops or settling, so how fast its form arises is unknown, and charge 0 wasn't started from it. A formation energy has the Fermi level at the conduction edge, counts O from ½O₂ and H from ½H₂ at rest, and has Kumagai and Oba's correction for a charge's images. A level (q/q′) is the Fermi level at which those charges tie. Levels are counted from the same method's conduction edge in the perfect cell, with its atoms at rest, so a negative one is in the gap and a positive one in the band. A site that has no such form, as one that traps nothing, has no value. From each method's conduction edge, 29 levels lay on average 0.57 eV higher in r²SCAN than in the RPA with G₀W₀'s edge, and 0.40 higher in HSE06 (19 and 14% of G₀W₀'s gap). DD-PBE0's and HISS's differed from the RPA's by 2 and 5% of it (root mean squares), though their gaps are 17% wider. In a larger sample r²SCAN's offset from the RPA was about 60% greater in Ga₂O₃ than in In-rich films, and HSE06's 35% (from seven and eight levels), so both probably understate a fall in levels with Ga. Shallow forms may ionise in a larger cell, and are commonest in films with little Ga. We found no measured thermodynamic level or formation energy of this defect in an amorphous film, so those and their trends with composition are unchecked. r²SCAN and HSE06 make H a shallow donor in crystalline ZnO, In₂O₃ and β-Ga₂O₃, as H or muonium is observed to be, while DD-PBE0 and HISS put its (+1/−1) level 0.3 eV under β-Ga₂O₃'s conduction edge. In dense amorphous InGaZnO₄ each method makes the lowest H⁺ stabler than the lowest H⁻ up to the conduction edge, in all eight cells, and in HSE06 no neutral atom was stable at any of 58 sites, as measured carriers and muons imply. A hydroxyl beside two trapped electrons, which was searched after that check, is stabler than the cell's lowest H⁺ at the edge in one of them in DD-PBE0 and HISS, and in none in r²SCAN or HSE06. With no bar set, H⁻'s filled level there (at the 50 or so sites where it stood out from the valence band) was on average 27% shallower in HSE06 than a measured state that grows with H but may be OH's, and 3 to 6% deeper in HISS and DD-PBE0. Five of hydrogen's harmonic wavenumbers in crystalline ZnO and In₂O₃ were 5.3% from measured ones in r²SCAN (root mean square, with the stretches' anharmonicity taken out), which just misses our bar of 5%. HSE06's gap of amorphous InGaZnO₄ is 21% under measured ones, and DD-PBE0's and HISS's are 8 to 9% over."], "members": [{"member": "cell 1, site 115", "note": "Its own metals are In2.", "r²SCAN": 1.52, "HSE06": 1.42, "DD-PBE0": 1.13, "HSE06, relaxed": 1.41}, {"member": "cell 1, site 159", "note": "Its own metals are In2.", "r²SCAN": 1.47, "HSE06": 1.35, "DD-PBE0": 1.07, "HISS": 0.92, "HSE06, relaxed": 1.31}, {"member": "cell 1, site 163", "note": "Its own metals are In2.", "r²SCAN": 1.8, "HSE06": 1.68, "DD-PBE0": 1.4, "HISS": 1.27, "HSE06, relaxed": 1.65}, {"member": "cell 1, site 90", "note": "Its own metals are In2.", "r²SCAN": 2.09, "HSE06": 1.94, "DD-PBE0": 1.66, "HISS": 1.5, "HSE06, relaxed": 1.9}, {"member": "cell 2, site 110", "note": "Its own metals are In2.", "r²SCAN": 1.72, "HSE06": 1.53, "DD-PBE0": 1.26, "HISS": 1.11, "HSE06, relaxed": 1.49}, {"member": "cell 2, site 152", "note": "Its own metals are In2.", "r²SCAN": 1.5, "HSE06": 1.45, "DD-PBE0": 1.16, "HISS": 1.11, "HSE06, relaxed": 1.4}, {"member": "cell 2, site 161", "note": "Its own metals are In2.", "r²SCAN": 1.58, "HSE06": 1.56, "DD-PBE0": 1.28, "HISS": 1.27, "HSE06, relaxed": 1.53}, {"member": "cell 2, site 78", "note": "Its own metals are In2. Its defect led to a lower form of the cell.", "r²SCAN": 1.5, "HSE06": 1.4, "DD-PBE0": 1.12, "HISS": 0.99, "HSE06, relaxed": 1.37}, {"member": "cell 3, site 100", "note": "Its own metals are In2.", "r²SCAN": 1.88, "HSE06": 1.8, "DD-PBE0": 1.52, "HISS": 1.42, "HSE06, relaxed": 1.78}, {"member": "cell 3, site 153", "note": "Its own metals are In2.", "r²SCAN": 1.63, "HSE06": 1.62, "DD-PBE0": 1.34, "HISS": 1.32, "HSE06, relaxed": 1.61}, {"member": "cell 3, site 165", "note": "Its own metals are In2.", "r²SCAN": 1.71, "HSE06": 1.67, "DD-PBE0": 1.39, "HISS": 1.39, "HSE06, relaxed": 1.63}, {"member": "cell 3, site 75", "note": "Its own metals are In2.", "r²SCAN": 1.29, "HSE06": 1.16, "DD-PBE0": 0.88, "HISS": 0.69, "HSE06, relaxed": 1.12}, {"member": "cell 4, site 104", "note": "Its own metals are In2.", "r²SCAN": 0.86, "HSE06": 0.65, "DD-PBE0": 0.38, "HISS": 0.03, "HSE06, relaxed": 0.63}, {"member": "cell 4, site 116", "note": "Its own metals are In2.", "r²SCAN": 1.87, "HSE06": 1.65, "DD-PBE0": 1.38, "HISS": 1.1, "HSE06, relaxed": 1.63}, {"member": "cell 4, site 143", "note": "Its own metals are In2.", "r²SCAN": 1.26, "HSE06": 1.07, "DD-PBE0": 0.79, "HISS": 0.52, "HSE06, relaxed": 1.04}, {"member": "cell 4, site 148", "note": "Its own metals are In3.", "r²SCAN": 1.79, "HSE06": 1.69, "DD-PBE0": 1.41, "HISS": 1.33, "HSE06, relaxed": 1.65}, {"member": "cell 5, site 125", "note": "Its own metals are In2.", "r²SCAN": 1.41, "HSE06": 1.24, "DD-PBE0": 0.97, "HISS": 0.75, "HSE06, relaxed": 1.23}, {"member": "cell 5, site 128", "note": "Its own metals are In3.", "r²SCAN": 2.05, "HSE06": 1.78, "DD-PBE0": 1.51, "HISS": 1.28, "HSE06, relaxed": 1.77}, {"member": "cell 5, site 153", "note": "Its own metals are In2.", "r²SCAN": 1.71, "HSE06": 1.54, "DD-PBE0": 1.27, "HISS": 1.01, "HSE06, relaxed": 1.53}, {"member": "cell 5, site 174", "note": "Its own metals are In2.", "r²SCAN": 1.69, "HSE06": 1.6, "DD-PBE0": 1.32, "HISS": 1.23, "HSE06, relaxed": 1.58}, {"member": "cell 6, site 127", "note": "Its own metals are In2.", "r²SCAN": 1.75, "HSE06": 1.67, "DD-PBE0": 1.39, "HISS": 1.28, "HSE06, relaxed": 1.62}, {"member": "cell 6, site 162", "note": "Its own metals are In2.", "r²SCAN": 1.68, "HSE06": 1.57, "DD-PBE0": 1.29, "HISS": 1.23}, {"member": "cell 6, site 78", "note": "Its own metals are In3.", "r²SCAN": 1.51, "HSE06": 1.31, "DD-PBE0": 1.03, "HISS": 0.81, "HSE06, relaxed": 1.29}, {"member": "cell 7, site 129", "note": "Its own metals are In2.", "r²SCAN": 2.21, "HSE06": 2.09, "DD-PBE0": 1.81, "HISS": 1.74, "HSE06, relaxed": 2.05}, {"member": "cell 7, site 157", "note": "Its own metals are In.", "r²SCAN": 1.36, "HSE06": 1.22, "DD-PBE0": 0.94, "HISS": 0.77, "HSE06, relaxed": 1.18}, {"member": "cell 7, site 78", "note": "Its own metals are In.", "r²SCAN": 1.66, "HSE06": 1.66, "DD-PBE0": 1.37, "HISS": 1.38, "HSE06, relaxed": 1.6}, {"member": "cell 7, site 91", "note": "Its own metals are In.", "r²SCAN": 1.43, "HSE06": 1.5, "DD-PBE0": 1.2, "HISS": 1.3, "HSE06, relaxed": 1.42}]}, {"quantity": "the energy at charge −1 of the hydroxyl beside trapped electrons, over H⁻'s, in eV", "methods_and_checks": ["Plane-wave PAW DFT, in periodic amorphous cells of about 72 metal atoms that a learned potential quenched and r²SCAN relaxed. r²SCAN found the structures, and the hybrids are single points there. DD-PBE0 has 1/ε∞ of exact exchange, and HISS is a double range-separated hybrid. \"HSE06, relaxed\" is no single point, but has each structure converged again in HSE06. At each charge DFT relaxed starting structures about the site, and for a full shell that stayed there a learned potential proposed more. The lowest form at the site was taken, which needn't be the lowest in the cell. Where hops were searched, it then settled, step by step, into any lower minimum that it reaches with its electrons kept, either over less than 0.2 eV or, if that minimum is no hop away, by a way no higher than its lowest hop. Values are for the settled form unless they say otherwise. H was searched throughout one sphere, of radius 3.5 Å about an O, so its forms lie at different places. At +1 it's a hydroxyl. At −1 it was searched as H⁻ on metal, and separately as a hydroxyl beside two electrons that metals trap within 4.2 Å of the H, and a level takes the lower of those in each method unless it says otherwise. That second search mostly began by drawing two metals together as the O between them made way. It had no learned potential, hops or settling, so how fast its form arises is unknown, and charge 0 wasn't started from it. A formation energy has the Fermi level at the conduction edge, counts O from ½O₂ and H from ½H₂ at rest, and has Kumagai and Oba's correction for a charge's images. A level (q/q′) is the Fermi level at which those charges tie. Levels are counted from the same method's conduction edge in the perfect cell, with its atoms at rest, so a negative one is in the gap and a positive one in the band. A site that has no such form, as one that traps nothing, has no value. From each method's conduction edge, 29 levels lay on average 0.57 eV higher in r²SCAN than in the RPA with G₀W₀'s edge, and 0.40 higher in HSE06 (19 and 14% of G₀W₀'s gap). DD-PBE0's and HISS's differed from the RPA's by 2 and 5% of it (root mean squares), though their gaps are 17% wider. In a larger sample r²SCAN's offset from the RPA was about 60% greater in Ga₂O₃ than in In-rich films, and HSE06's 35% (from seven and eight levels), so both probably understate a fall in levels with Ga. Shallow forms may ionise in a larger cell, and are commonest in films with little Ga. We found no measured thermodynamic level or formation energy of this defect in an amorphous film, so those and their trends with composition are unchecked. r²SCAN and HSE06 make H a shallow donor in crystalline ZnO, In₂O₃ and β-Ga₂O₃, as H or muonium is observed to be, while DD-PBE0 and HISS put its (+1/−1) level 0.3 eV under β-Ga₂O₃'s conduction edge. In dense amorphous InGaZnO₄ each method makes the lowest H⁺ stabler than the lowest H⁻ up to the conduction edge, in all eight cells, and in HSE06 no neutral atom was stable at any of 58 sites, as measured carriers and muons imply. A hydroxyl beside two trapped electrons, which was searched after that check, is stabler than the cell's lowest H⁺ at the edge in one of them in DD-PBE0 and HISS, and in none in r²SCAN or HSE06. With no bar set, H⁻'s filled level there (at the 50 or so sites where it stood out from the valence band) was on average 27% shallower in HSE06 than a measured state that grows with H but may be OH's, and 3 to 6% deeper in HISS and DD-PBE0. Five of hydrogen's harmonic wavenumbers in crystalline ZnO and In₂O₃ were 5.3% from measured ones in r²SCAN (root mean square, with the stretches' anharmonicity taken out), which just misses our bar of 5%. HSE06's gap of amorphous InGaZnO₄ is 21% under measured ones, and DD-PBE0's and HISS's are 8 to 9% over."], "members": [{"member": "cell 1, site 115", "note": "Its trapped form is shallow in r²SCAN.", "r²SCAN": -0.65}, {"member": "cell 1, site 159", "note": "Its trapped form is shallow in r²SCAN.", "r²SCAN": -0.93, "HSE06": -0.84, "DD-PBE0": -0.84, "HISS": -0.5, "HSE06, relaxed": -0.87}, {"member": "cell 1, site 163", "note": "Its trapped form is shallow in r²SCAN.", "r²SCAN": -0.67, "HSE06": -0.67, "DD-PBE0": -0.65, "HISS": -0.45, "HSE06, relaxed": -0.72}, {"member": "cell 1, site 90", "r²SCAN": -0.2, "HSE06": -0.31, "DD-PBE0": -0.31, "HISS": -0.19}, {"member": "cell 2, site 110", "note": "Its trapped form is shallow in r²SCAN.", "r²SCAN": -0.15, "HSE06": 0.01, "DD-PBE0": 0.0, "HISS": 0.4, "HSE06, relaxed": 0.01}, {"member": "cell 2, site 152", "note": "Its trapped form is shallow in r²SCAN.", "r²SCAN": -0.37, "HSE06": -0.22, "DD-PBE0": -0.23, "HISS": 0.11, "HSE06, relaxed": -0.24}, {"member": "cell 2, site 161", "note": "Its trapped form is shallow in r²SCAN.", "r²SCAN": -0.81, "HSE06": -0.8, "DD-PBE0": -0.8, "HISS": -0.5, "HSE06, relaxed": -0.81}, {"member": "cell 2, site 78", "note": "Its defect led to a lower form of the cell. Its trapped form is shallow in r²SCAN.", "r²SCAN": -0.35, "HSE06": -0.29, "DD-PBE0": -0.27, "HISS": 0.14, "HSE06, relaxed": -0.31}, {"member": "cell 3, site 100", "note": "Its trapped form is shallow in r²SCAN.", "r²SCAN": -0.78, "HSE06": -0.83, "DD-PBE0": -0.82, "HISS": -0.66, "HSE06, relaxed": -0.85}, {"member": "cell 3, site 153", "note": "Its trapped form is shallow in r²SCAN.", "r²SCAN": -0.42, "HSE06": -0.37, "DD-PBE0": -0.36, "HISS": -0.05, "HSE06, relaxed": -0.47}, {"member": "cell 3, site 165", "note": "Its trapped form is shallow in r²SCAN.", "r²SCAN": -0.64, "HSE06": -0.67, "DD-PBE0": -0.67, "HISS": -0.54, "HSE06, relaxed": -0.67}, {"member": "cell 3, site 75", "note": "Its trapped form is shallow in r²SCAN.", "r²SCAN": -1.56, "HSE06": -1.54, "DD-PBE0": -1.54, "HISS": -1.3, "HSE06, relaxed": -1.54}, {"member": "cell 4, site 104", "note": "Its trapped form is shallow in r²SCAN.", "r²SCAN": -0.6, "HSE06": -0.64, "DD-PBE0": -0.63, "HISS": -0.41, "HSE06, relaxed": -0.66}, {"member": "cell 4, site 116", "note": "Its trapped form is shallow in r²SCAN.", "r²SCAN": 0.24, "HSE06": 0.26, "DD-PBE0": 0.29, "HISS": 0.6, "HSE06, relaxed": 0.2}, {"member": "cell 4, site 143", "note": "Its trapped form is shallow in r²SCAN.", "r²SCAN": -0.34, "HSE06": -0.35, "DD-PBE0": -0.33, "HISS": -0.06, "HSE06, relaxed": -0.35}, {"member": "cell 4, site 148", "r²SCAN": -0.78, "HSE06": -1.13, "DD-PBE0": -1.12, "HISS": -1.4, "HSE06, relaxed": -1.14}, {"member": "cell 5, site 125", "note": "Its trapped form is shallow in r²SCAN.", "r²SCAN": -0.78, "HSE06": -0.87, "DD-PBE0": -0.87, "HISS": -0.72, "HSE06, relaxed": -0.9}, {"member": "cell 5, site 128", "note": "Its trapped form is shallow in r²SCAN.", "r²SCAN": -1.43, "HSE06": -1.49, "DD-PBE0": -1.48, "HISS": -1.48, "HSE06, relaxed": -1.51}, {"member": "cell 5, site 153", "note": "Its trapped form is shallow in r²SCAN.", "r²SCAN": -0.33, "HISS": -0.15, "HSE06, relaxed": -0.4}, {"member": "cell 5, site 174", "r²SCAN": -0.9, "HSE06": -1.03, "DD-PBE0": -1.03, "HISS": -1.03, "HSE06, relaxed": -1.04}, {"member": "cell 6, site 127", "r²SCAN": -0.91, "HSE06": -0.91, "DD-PBE0": -0.92, "HISS": -0.65, "HSE06, relaxed": -0.89}, {"member": "cell 6, site 162", "r²SCAN": -0.75, "HSE06": -0.93, "DD-PBE0": -0.92, "HISS": -0.92}, {"member": "cell 6, site 78", "r²SCAN": -0.58, "HSE06": -0.66, "DD-PBE0": -0.66, "HISS": -0.5, "HSE06, relaxed": -0.67}, {"member": "cell 7, site 129", "note": "Its trapped form is shallow in r²SCAN.", "r²SCAN": -0.97, "HSE06": -0.83, "DD-PBE0": -0.81, "HISS": -0.5, "HSE06, relaxed": -0.85}, {"member": "cell 7, site 157", "r²SCAN": -0.57, "HSE06": -0.52, "DD-PBE0": -0.52, "HISS": -0.29, "HSE06, relaxed": -0.51}, {"member": "cell 7, site 78", "r²SCAN": -1.42, "HSE06": -1.36, "DD-PBE0": -1.37, "HISS": -1.2, "HSE06, relaxed": -1.38}, {"member": "cell 7, site 91", "note": "Its trapped form is shallow in r²SCAN.", "r²SCAN": 0.22, "HSE06": 0.21, "DD-PBE0": 0.24, "HISS": 0.46, "HSE06, relaxed": 0.17}]}, {"quantity": "the barrier of the lowest hop found at charge +1 (the proton moves to another O), in eV", "methods_and_checks": ["Plane-wave PAW DFT, in periodic amorphous cells of about 72 metal atoms that a learned potential quenched and r²SCAN relaxed. r²SCAN found the structures, and the hybrids are single points there. DD-PBE0 has 1/ε∞ of exact exchange, and HISS is a double range-separated hybrid. \"HSE06, relaxed\" is no single point, but has each structure converged again in HSE06. At each charge DFT relaxed starting structures about the site, and for a full shell that stayed there a learned potential proposed more. The lowest form at the site was taken, which needn't be the lowest in the cell. Where hops were searched, it then settled, step by step, into any lower minimum that it reaches with its electrons kept, either over less than 0.2 eV or, if that minimum is no hop away, by a way no higher than its lowest hop. Values are for the settled form unless they say otherwise. H was searched throughout one sphere, of radius 3.5 Å about an O, so its forms lie at different places. At +1 it's a hydroxyl. At −1 it was searched as H⁻ on metal, and separately as a hydroxyl beside two electrons that metals trap within 4.2 Å of the H, and a level takes the lower of those in each method unless it says otherwise. That second search mostly began by drawing two metals together as the O between them made way. It had no learned potential, hops or settling, so how fast its form arises is unknown, and charge 0 wasn't started from it. A hop moves an O or H by over 1.5 Å to another site, or changes what an H is bonded to. It keeps any trapped electrons at every minimum and saddle on its way, and in r²SCAN has a barrier back of at least 0.15 eV. Its barrier is r²SCAN's highest saddle over the start, with no zero-point energy or correction for images. Where it has several, those within 0.1 eV of that one were tested too, and some lower ones, as where its prefactor is large. Its rate adds the waiting time over any of them that lengthens the wait by a quarter or more in some method. An untested one may still be the slowest. A rate is along that one way, and counts no time in any minimum but the start. A hop's end may fall further. A single hop may be undone, so these aren't the activation energies of diffusion. A hop is a site's lowest of its sort in r²SCAN, even where the defect would sooner ionise. A site has no value where none of that sort was converged, and may have none where its search suggests a lower one, so those that have one needn't be typical. Nor has it one in a method in which the hop is shallow, with a filled level at its start or a counted saddle over the conduction edge or within 0.3 eV of it. Against the RPA at the same structures, 36 barriers of defects with H were on average 12% lower in r²SCAN, and 7 to 8% in HSE06 and DD-PBE0, while HISS's scattered by 12%. For 24 of bare vacancies, the root mean square difference was 5% in HSE06 and DD-PBE0, 10% in r²SCAN and 14% in HISS. Converged again in cells eight times as large, in r²SCAN at the lower cutoff, 61 barriers moved by 0.10 eV (root mean square; 12% of their mean), and most where the defect rearranges the film widely. Nine more had saddles whose filled level lay over r²SCAN's conduction edge or within 0.3 eV of it, and at least four of those ionised. Even with their electrons kept at the defect, the nine fell by 25% on average (17% in HSE06 at those structures), and two by over 75%. We found no measurement of single hops in a film, or of H⁻'s, so only H⁺'s long-range diffusion was tested. For H⁺ in crystalline In₂O₃, HSE06's diffusivity at 450 °C was 6 times the measured one, within our bar of 30 times, but its activation energy was 44% (0.21 eV) too high, which misses our bar of 25%. In amorphous InGaZnO₄, HSE06's diffusivity (a geometric mean of eight cells) was off from four measured ones by a factor of 12 (from the logarithms' root mean square), within the bar of 30, being about 12 times too low at 100 °C and 19 times too high at 400. Its activation energy was 54% (0.44 eV) over the slope through those four, which misses the bar of 25%, and the other methods' were 46 to 68% over. The search was widened after the first comparison, in which HSE06 had a factor of 14 and 61%. The four are from one study, by way of a later paper's figure, of films rich in H whose ratio we took to be 1:1:1, and don't lie on one line: deuterium's slope up to 200 °C is 0.89 eV, and H's from 300 °C is 1.29. In crystalline ZnO, where we set no bar as measured slopes disagree, HSE06's diffusivity at 300 °C was about 85 times two measured ones, which traps may lower. Models of films' anneals and transistors' drift that were built on like calculations have missed their tests against measurements."], "members": [{"member": "cell 1, site 115", "note": "Its own metals are In3.", "r²SCAN": 0.73, "HSE06": 0.84, "DD-PBE0": 0.84, "HISS": 1.03, "HSE06, relaxed": 0.84}, {"member": "cell 1, site 159", "note": "Its own metals are In3.", "r²SCAN": 0.23, "HSE06": 0.28, "DD-PBE0": 0.28, "HISS": 0.38, "HSE06, relaxed": 0.3}, {"member": "cell 1, site 163", "note": "Its own metals are In3.", "HSE06": 0.37, "DD-PBE0": 0.37, "HISS": 0.37}, {"member": "cell 1, site 90", "note": "Its own metals are In3.", "r²SCAN": 0.52, "HSE06": 0.63, "DD-PBE0": 0.62, "HISS": 0.73, "HSE06, relaxed": 0.65}, {"member": "cell 2, site 110", "note": "Its own metals are In3.", "HSE06": 0.61, "DD-PBE0": 0.61, "HISS": 0.71, "HSE06, relaxed": 0.62}, {"member": "cell 2, site 152", "note": "Its own metals are In3.", "r²SCAN": 0.38, "HSE06": 0.46, "DD-PBE0": 0.46, "HISS": 0.59, "HSE06, relaxed": 0.45}, {"member": "cell 2, site 161", "note": "Its own metals are In2.", "r²SCAN": 0.45, "HSE06": 0.5, "DD-PBE0": 0.49, "HISS": 0.62, "HSE06, relaxed": 0.5}, {"member": "cell 2, site 78", "note": "Its own metals are In3. Its defect led to a lower form of the cell.", "r²SCAN": 0.78, "HSE06": 0.88, "DD-PBE0": 0.87, "HISS": 1.05}, {"member": "cell 3, site 100", "note": "Its own metals are In2.", "r²SCAN": 0.36, "HSE06": 0.45, "DD-PBE0": 0.45, "HISS": 0.6, "HSE06, relaxed": 0.46}, {"member": "cell 3, site 153", "note": "Its own metals are In4.", "r²SCAN": 0.54, "HSE06": 0.61, "DD-PBE0": 0.61, "HISS": 0.73, "HSE06, relaxed": 0.61}, {"member": "cell 3, site 165", "note": "Its own metals are In2.", "HSE06": 0.38, "DD-PBE0": 0.38, "HSE06, relaxed": 0.37}, {"member": "cell 3, site 75", "note": "Its own metals are In3.", "r²SCAN": 0.86, "HSE06": 0.87, "DD-PBE0": 0.88, "HISS": 0.91, "HSE06, relaxed": 0.87}, {"member": "cell 4, site 104", "note": "Its own metals are In3.", "r²SCAN": 0.51, "HSE06": 0.52, "DD-PBE0": 0.53, "HSE06, relaxed": 0.53}, {"member": "cell 4, site 116", "note": "Its own metals are In3.", "r²SCAN": 0.73, "HSE06": 0.76, "DD-PBE0": 0.76, "HISS": 0.87, "HSE06, relaxed": 0.78}, {"member": "cell 4, site 143", "note": "Its own metals are In2.", "r²SCAN": 0.44, "HSE06": 0.36, "DD-PBE0": 0.37, "HISS": 0.32, "HSE06, relaxed": 0.36}, {"member": "cell 4, site 148", "note": "Its own metals are In3.", "r²SCAN": 0.33, "HSE06": 0.51, "DD-PBE0": 0.51, "HISS": 0.79, "HSE06, relaxed": 0.52}, {"member": "cell 5, site 125", "note": "Its own metals are In3.", "r²SCAN": 0.69, "HSE06": 0.64, "DD-PBE0": 0.65, "HISS": 0.6, "HSE06, relaxed": 0.68}, {"member": "cell 5, site 128", "note": "Its own metals are In2.", "r²SCAN": 0.92, "HSE06": 0.89, "DD-PBE0": 0.89, "HISS": 0.88, "HSE06, relaxed": 0.9}, {"member": "cell 5, site 153", "note": "Its own metals are In3.", "r²SCAN": 0.62, "HSE06": 0.62, "DD-PBE0": 0.63, "HISS": 0.68, "HSE06, relaxed": 0.62}, {"member": "cell 5, site 174", "note": "Its own metals are In3.", "r²SCAN": 0.63, "HSE06": 0.56, "DD-PBE0": 0.58, "HISS": 0.58, "HSE06, relaxed": 0.57}, {"member": "cell 6, site 127", "note": "Its own metals are In2.", "r²SCAN": 1.42, "HSE06": 1.42, "DD-PBE0": 1.42, "HISS": 1.54, "HSE06, relaxed": 1.42}, {"member": "cell 6, site 162", "note": "Its own metals are In3.", "r²SCAN": 0.32, "HSE06": 0.36, "DD-PBE0": 0.36, "HISS": 0.45, "HSE06, relaxed": 0.36}, {"member": "cell 6, site 176", "note": "Its own metals are In3.", "r²SCAN": 0.44, "HSE06": 0.49, "DD-PBE0": 0.49, "HISS": 0.58}, {"member": "cell 6, site 78", "note": "Its own metals are In3.", "r²SCAN": 0.77, "HSE06": 0.69, "DD-PBE0": 0.7, "HISS": 0.66, "HSE06, relaxed": 0.7}, {"member": "cell 7, site 78", "note": "Its own metals are In2.", "r²SCAN": 0.61, "HSE06": 0.64, "DD-PBE0": 0.64, "HISS": 0.72}, {"member": "cell 7, site 91", "note": "Its own metals are In3.", "r²SCAN": 1.07, "HSE06": 1.03, "DD-PBE0": 1.03, "HSE06, relaxed": 1.03}]}, {"quantity": "the barrier of the lowest hop found at charge −1 (H moves among the metals), in eV", "methods_and_checks": ["Plane-wave PAW DFT, in periodic amorphous cells of about 72 metal atoms that a learned potential quenched and r²SCAN relaxed. r²SCAN found the structures, and the hybrids are single points there. DD-PBE0 has 1/ε∞ of exact exchange, and HISS is a double range-separated hybrid. \"HSE06, relaxed\" is no single point, but has each structure converged again in HSE06. At each charge DFT relaxed starting structures about the site, and for a full shell that stayed there a learned potential proposed more. The lowest form at the site was taken, which needn't be the lowest in the cell. Where hops were searched, it then settled, step by step, into any lower minimum that it reaches with its electrons kept, either over less than 0.2 eV or, if that minimum is no hop away, by a way no higher than its lowest hop. Values are for the settled form unless they say otherwise. H was searched throughout one sphere, of radius 3.5 Å about an O, so its forms lie at different places. At +1 it's a hydroxyl. At −1 it was searched as H⁻ on metal, and separately as a hydroxyl beside two electrons that metals trap within 4.2 Å of the H, and a level takes the lower of those in each method unless it says otherwise. That second search mostly began by drawing two metals together as the O between them made way. It had no learned potential, hops or settling, so how fast its form arises is unknown, and charge 0 wasn't started from it. A hop moves an O or H by over 1.5 Å to another site, or changes what an H is bonded to. It keeps any trapped electrons at every minimum and saddle on its way, and in r²SCAN has a barrier back of at least 0.15 eV. Its barrier is r²SCAN's highest saddle over the start, with no zero-point energy or correction for images. Where it has several, those within 0.1 eV of that one were tested too, and some lower ones, as where its prefactor is large. Its rate adds the waiting time over any of them that lengthens the wait by a quarter or more in some method. An untested one may still be the slowest. A rate is along that one way, and counts no time in any minimum but the start. A hop's end may fall further. A single hop may be undone, so these aren't the activation energies of diffusion. A hop is a site's lowest of its sort in r²SCAN, even where the defect would sooner ionise. A site has no value where none of that sort was converged, and may have none where its search suggests a lower one, so those that have one needn't be typical. Nor has it one in a method in which the hop is shallow, with a filled level at its start or a counted saddle over the conduction edge or within 0.3 eV of it. Against the RPA at the same structures, 36 barriers of defects with H were on average 12% lower in r²SCAN, and 7 to 8% in HSE06 and DD-PBE0, while HISS's scattered by 12%. For 24 of bare vacancies, the root mean square difference was 5% in HSE06 and DD-PBE0, 10% in r²SCAN and 14% in HISS. Converged again in cells eight times as large, in r²SCAN at the lower cutoff, 61 barriers moved by 0.10 eV (root mean square; 12% of their mean), and most where the defect rearranges the film widely. Nine more had saddles whose filled level lay over r²SCAN's conduction edge or within 0.3 eV of it, and at least four of those ionised. Even with their electrons kept at the defect, the nine fell by 25% on average (17% in HSE06 at those structures), and two by over 75%. We found no measurement of single hops in a film, or of H⁻'s, so only H⁺'s long-range diffusion was tested. For H⁺ in crystalline In₂O₃, HSE06's diffusivity at 450 °C was 6 times the measured one, within our bar of 30 times, but its activation energy was 44% (0.21 eV) too high, which misses our bar of 25%. In amorphous InGaZnO₄, HSE06's diffusivity (a geometric mean of eight cells) was off from four measured ones by a factor of 12 (from the logarithms' root mean square), within the bar of 30, being about 12 times too low at 100 °C and 19 times too high at 400. Its activation energy was 54% (0.44 eV) over the slope through those four, which misses the bar of 25%, and the other methods' were 46 to 68% over. The search was widened after the first comparison, in which HSE06 had a factor of 14 and 61%. The four are from one study, by way of a later paper's figure, of films rich in H whose ratio we took to be 1:1:1, and don't lie on one line: deuterium's slope up to 200 °C is 0.89 eV, and H's from 300 °C is 1.29. In crystalline ZnO, where we set no bar as measured slopes disagree, HSE06's diffusivity at 300 °C was about 85 times two measured ones, which traps may lower. Models of films' anneals and transistors' drift that were built on like calculations have missed their tests against measurements."], "members": [{"member": "cell 1, site 115", "note": "Its own metals are In2. In r²SCAN it would probably ionise first.", "HSE06": 1.0, "DD-PBE0": 1.0, "HISS": 1.08, "HSE06, relaxed": 0.97}, {"member": "cell 1, site 159", "note": "Its own metals are In2.", "r²SCAN": 0.47, "HSE06": 0.43, "DD-PBE0": 0.44, "HISS": 0.36, "HSE06, relaxed": 0.44}, {"member": "cell 1, site 163", "note": "Its own metals are In2.", "r²SCAN": 0.42, "HSE06": 0.37, "DD-PBE0": 0.38, "HISS": 0.33, "HSE06, relaxed": 0.37}, {"member": "cell 2, site 110", "note": "Its own metals are In2.", "HSE06": 0.64, "DD-PBE0": 0.63, "HISS": 0.68, "HSE06, relaxed": 0.65}, {"member": "cell 2, site 152", "note": "Its own metals are In2. In r²SCAN it would probably ionise first.", "r²SCAN": 0.92, "HSE06": 0.9, "DD-PBE0": 0.9, "HISS": 0.96, "HSE06, relaxed": 0.89}, {"member": "cell 2, site 161", "note": "Its own metals are In2. In r²SCAN it would probably ionise first.", "r²SCAN": 0.81, "HSE06": 0.76, "DD-PBE0": 0.76, "HISS": 0.76, "HSE06, relaxed": 0.74}, {"member": "cell 2, site 78", "note": "Its own metals are In2. Its defect led to a lower form of the cell.", "r²SCAN": 0.69, "HSE06": 0.54, "HISS": 0.45, "HSE06, relaxed": 0.52}, {"member": "cell 3, site 100", "note": "Its own metals are In2. In r²SCAN it would probably ionise first.", "HSE06": 0.76, "DD-PBE0": 0.77, "HISS": 0.8, "HSE06, relaxed": 0.76}, {"member": "cell 3, site 153", "note": "Its own metals are In2. In r²SCAN it would probably ionise first.", "HSE06": 1.48, "DD-PBE0": 1.49, "HISS": 1.54, "HSE06, relaxed": 1.45}, {"member": "cell 3, site 165", "note": "Its own metals are In2. In r²SCAN it would probably ionise first.", "HSE06": 0.8, "DD-PBE0": 0.8, "HISS": 0.81, "HSE06, relaxed": 0.79}, {"member": "cell 4, site 104", "note": "Its own metals are In2. In r²SCAN it would probably ionise first.", "r²SCAN": 1.81, "HSE06": 1.88, "DD-PBE0": 1.88, "HISS": 2.12, "HSE06, relaxed": 1.86}, {"member": "cell 4, site 116", "note": "Its own metals are In2. In r²SCAN it would probably ionise first.", "r²SCAN": 0.67, "HSE06": 0.61, "DD-PBE0": 0.61, "HISS": 0.64, "HSE06, relaxed": 0.59}, {"member": "cell 5, site 125", "note": "Its own metals are In2.", "r²SCAN": 0.59, "HSE06": 0.65, "DD-PBE0": 0.65, "HISS": 0.75, "HSE06, relaxed": 0.67}, {"member": "cell 5, site 128", "note": "Its own metals are In3. In r²SCAN it would probably ionise first.", "r²SCAN": 0.96, "HSE06": 1.07, "DD-PBE0": 1.07, "HISS": 1.22, "HSE06, relaxed": 0.99}, {"member": "cell 5, site 153", "note": "Its own metals are In2.", "r²SCAN": 0.28, "HSE06": 0.27, "DD-PBE0": 0.27, "HISS": 0.29, "HSE06, relaxed": 0.29}, {"member": "cell 5, site 174", "note": "Its own metals are In2. In r²SCAN it would probably ionise first.", "r²SCAN": 0.74, "HSE06": 0.85, "DD-PBE0": 0.84, "HISS": 0.96, "HSE06, relaxed": 0.82}, {"member": "cell 6, site 127", "note": "Its own metals are In2.", "r²SCAN": 0.2, "HSE06": 0.2, "DD-PBE0": 0.2, "HISS": 0.24, "HSE06, relaxed": 0.19}, {"member": "cell 6, site 162", "note": "Its own metals are In2. In r²SCAN it would probably ionise first.", "r²SCAN": 0.79, "HSE06": 0.8, "DD-PBE0": 0.8, "HISS": 0.83}, {"member": "cell 6, site 78", "note": "Its own metals are In3.", "r²SCAN": 0.6, "HSE06": 0.67, "DD-PBE0": 0.67, "HISS": 0.78, "HSE06, relaxed": 0.68}, {"member": "cell 7, site 129", "note": "Its own metals are In2.", "r²SCAN": 0.21, "HSE06": 0.26, "DD-PBE0": 0.26, "HISS": 0.33, "HSE06, relaxed": 0.26}, {"member": "cell 7, site 157", "note": "Its own metals are In.", "HSE06": 1.2, "DD-PBE0": 1.2, "HISS": 1.34, "HSE06, relaxed": 1.19}, {"member": "cell 7, site 78", "note": "Its own metals are In.", "r²SCAN": 0.4, "HSE06": 0.38, "HSE06, relaxed": 0.38}]}]}